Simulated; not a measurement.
{"formula": "CsTmZnSe3", "space_group": "Cmcm", "property": "phonon spectrum", "method": {"name": "harmonic phonons by finite displacements in r²SCAN+rVV10", "program": "Our DFT code for the forces and phonopy 4.13 for the interpolation, with our own scripts for the force constants and sums", "known_error": "In our tests of r²SCAN on insulators without moments, the highest optical frequency at Γ, without any longitudinal shift, was typically 1.3% from the measured one (91 crystals) and the entropy at 298 K 1.2% (62), with nine in ten within about 6 and 4%, but one soft polar mode was 30% too low."}, "notes": ["The force constants are from frozen waves at 6 distinct wavevectors, on a superlattice that is at least 8 Å across.", "The LO–TO splitting is from Born charges and ε∞ found by perturbation theory in our DFT code with r²SCAN.", "The optical frequencies at Γ are without the shift of the longitudinal modes.", "On a superlattice under 10 Å across the displacements may be off by 5% or more, since it has few of the long waves on which they rest.", "The sums over the modes are given whether or not the crystal survives to each temperature, and leave out anharmonicity and thermal expansion.", "The sums also lack the part of the 4f electrons that are held in the core.", "An instability between the calculated wavevectors could be missed, as could a weak one to a uniform strain.", "The Debye temperature is that of a Debye spectrum with the same mean frequency, and can lie far from the usual one, which rests on the sound waves.", "The dispersion's lines are in the reciprocal axes of the conventional cell, and run from Γ up to the wave that doubles the primitive cell. A point with * is interpolated, which is least sure for the lowest branches, and can make a real mode imaginary. At ζ = 0 the longitudinal modes have their shift for that direction. On a superlattice under 10 Å across, a low mode with * can be off by half or more, as one was in our test of HfVGe.", "Wavevectors q are in the reciprocal axes of the conventional cell. After ≡ comes the shortest equivalent one.", "Our tests of these vibrations against measurement had no crystal with a partly filled 4f shell in the core.", "The remaining notes are on the crystal's structure and ground state.", "Tm is calculated as trivalent, with its 4f electrons held in the core, so their moment and levels are left out. Its PAW file is pslibrary's, regenerated with an added f projector that was set by agreement with VASP.", "Tm's empty 4f level may really lie below the conduction band, and narrow the gap.", "The gap in r²SCAN+rVV10 is usually too narrow, unless a real 4f level lies inside it."], "structure": {"cell": {"a": 4.08, "b": 15.806, "c": 10.761}, "sites": [["Cs", "4c", 0, 0.2583, 0.25], ["Tm", "4a", 0, 0, 0], ["Zn", "4c", 0, 0.5407, 0.25], ["Se", "4c", 0, 0.946, 0.25], ["Se", "8f", 0, 0.3822, 0.5556]], "relaxed_in": "r²SCAN+rVV10", "starting_structure": "a measured one from the Crystallography Open Database"}, "values": {"has_imaginary_modes": false, "highest_frequency_cm-1": 249, "optical_frequencies_at_gamma_cm-1": [38, 47, 52, 52, 54, 57, 63, 76, 78, 80, 83, 84, 88, 97, 110, 127, 128, 129, 130, 148, 150, 160, 160, 162, 170, 170, 173, 174, 190, 200, 223, 237, 238], "highest_longitudinal_frequency_at_gamma_cm-1": 249, "frequencies_at_zone_boundary_cm-1": {"q = (1, 0, 0) ≡ (0, 1, 0)": [21, 27, 34, 42, 43, 50, 50, 52, 58, 64, 68, 75, 81, 83, 85, 89, 98, 113, 127, 129, 129, 131, 148, 151, 160, 162, 162, 169, 170, 175, 176, 189, 200, 233, 234, 240], "q = (0, 0, 1/2)": [23, 23, 30, 30, 47, 47, 56, 56, 67, 67, 73, 73, 80, 80, 83, 83, 106, 106, 128, 128, 130, 130, 151, 151, 161, 161, 168, 168, 173, 173, 195, 195, 210, 210, 245, 245], "q = (1, 0, 1/2) ≡ (0, 1, 1/2)": [31, 31, 40, 40, 50, 50, 53, 53, 60, 60, 71, 71, 80, 80, 81, 81, 107, 107, 128, 128, 130, 130, 151, 151, 161, 161, 166, 166, 174, 174, 190, 190, 212, 212, 242, 242], "q = (1/2, 1/2, 0)": [41, 42, 51, 60, 61, 63, 69, 70, 70, 74, 77, 80, 92, 95, 105, 106, 111, 111, 130, 138, 145, 147, 151, 155, 162, 166, 166, 172, 172, 175, 186, 189, 189, 196, 230, 237], "q = (1/2, 1/2, 1/2)": [42, 42, 57, 57, 64, 64, 69, 69, 78, 78, 82, 82, 83, 83, 107, 107, 111, 111, 133, 133, 147, 147, 154, 154, 157, 157, 172, 172, 176, 176, 188, 188, 191, 191, 234, 234]}, "dispersion_cm-1": {"(ζ, 0, 0)": {"ζ = 0": [0, 0, 0, 38, 47, 52, 52, 54, 57, 63, 76, 78, 81, 84, 84, 88, 97, 110, 127, 128, 130, 148, 150, 153, 160, 160, 169, 170, 173, 174, 190, 200, 201, 223, 237, 238], "ζ = 1/2*": [41, 42, 53, 59, 60, 63, 68, 70, 71, 74, 78, 81, 92, 95, 104, 107, 110, 111, 130, 138, 145, 147, 151, 155, 162, 166, 166, 172, 172, 175, 186, 189, 189, 196, 230, 237], "ζ = 1": [21, 27, 34, 42, 43, 50, 50, 52, 58, 64, 68, 75, 81, 83, 85, 89, 98, 113, 127, 129, 129, 131, 148, 151, 160, 162, 162, 169, 170, 175, 176, 189, 200, 233, 234, 240]}, "(0, ζ, 0)": {"ζ = 0": [0, 0, 0, 38, 47, 52, 52, 54, 57, 63, 78, 79, 81, 83, 88, 94, 97, 111, 127, 128, 129, 130, 148, 150, 160, 160, 162, 169, 170, 174, 180, 190, 200, 233, 237, 238], "ζ = 1/2*": [14, 18, 27, 36, 48, 48, 52, 54, 54, 67, 72, 76, 83, 83, 88, 89, 98, 112, 127, 129, 129, 131, 148, 150, 160, 161, 162, 170, 170, 175, 178, 190, 200, 233, 235, 239], "ζ = 1": [21, 27, 34, 42, 43, 50, 50, 52, 58, 64, 68, 75, 81, 83, 85, 89, 98, 113, 127, 129, 129, 131, 148, 151, 160, 162, 162, 169, 170, 175, 176, 189, 200, 233, 234, 240]}, "(0, 0, ζ)": {"ζ = 0": [0, 0, 0, 39, 47, 52, 52, 54, 57, 65, 76, 78, 81, 83, 84, 88, 106, 110, 127, 128, 129, 130, 148, 160, 160, 160, 162, 169, 173, 174, 190, 200, 200, 223, 238, 249], "ζ = 1/4*": [11, 16, 28, 36, 41, 52, 54, 54, 56, 68, 75, 78, 81, 82, 82, 85, 106, 108, 128, 128, 129, 130, 149, 155, 160, 162, 164, 171, 172, 174, 192, 198, 203, 218, 241, 248], "ζ = 1/2": [23, 23, 30, 30, 47, 47, 56, 56, 67, 67, 73, 73, 80, 80, 83, 83, 106, 106, 128, 128, 130, 130, 151, 151, 161, 161, 168, 168, 173, 173, 195, 195, 210, 210, 245, 245]}}, "density_of_states": {"bin_width_cm-1": 20, "percent_of_modes": [0, 4, 13, 17, 9, 7, 8, 12, 14, 8, 2, 5, 1]}, "mean_frequency_cm-1": 122, "mean_frequency_by_element_cm-1": {"Cs": 59, "Tm": 100, "Zn": 145, "Se": 142}, "debye_temperature_of_the_mean_frequency_K": 233, "widest_gap_cm-1": 14, "branch_groups": [{"branches": 18, "range_cm-1": [0, 113], "kinetic_energy_percent": {"Cs": 33, "Se": 27, "Tm": 24, "Zn": 16}}, {"branches": 18, "range_cm-1": [127, 249], "kinetic_energy_percent": {"Se": 73, "Zn": 18}}], "zero_point_energy_meV_per_atom": 22.6, "vibrational_free_energy_meV_per_atom": {"50 K": 21, "100 K": 15, "200 K": -12, "298 K": -50, "600 K": -211, "1000 K": -485}, "vibrational_entropy_J_per_K_mol_atoms": {"50 K": 7.1, "100 K": 17.7, "200 K": 32.6, "298 K": 42.0, "600 K": 59.1, "1000 K": 71.8}, "isochoric_heat_capacity_J_per_K_mol_atoms": {"50 K": 11.3, "100 K": 19.0, "200 K": 23.1, "298 K": 24.1, "600 K": 24.7, "1000 K": 24.9}, "isochoric_specific_heat_at_298_K_J_per_g_K": 0.239, "mean_on_site_force_constant_N_per_m": {"Cs": 29, "Tm": 122, "Zn": 98, "Se": 105}, "rms_displacement_along_one_axis_at_298_K_Å": {"Cs": 0.145, "Tm": 0.098, "Zn": 0.114, "Se": 0.101}, "rms_displacement_along_one_axis_at_0_K_Å": {"Cs": 0.049, "Tm": 0.036, "Zn": 0.048, "Se": 0.043}, "rms_displacement_by_axis_at_298_K_Å": {"Cs": {"a": 0.131, "b": 0.126, "c": 0.172}, "Tm": {"a": 0.087, "b": 0.116, "c": 0.089}, "Zn": {"a": 0.111, "b": 0.129, "c": 0.099}, "Se": {"a": 0.098, "b": 0.107, "c": 0.098}}}, "ground_state": {"method": "r²SCAN+rVV10", "program": "our DFT code", "energy_above_hull_meV_per_atom": 0, "magnetic_order_without_4f_moments": "none"}, "notes_on_the_results": {"notes": ["The zone's boundary is listed only where a wave doubles the cell. The softest mode there has 45% of its kinetic energy on Se, 41% on Tm and 13% on Zn, and moves the atoms mostly along c."]}, "run_times": {"this_property": ["Our DFT code, r²SCAN+rVV10 single point, 56 runs: from 13 s (12 atoms, 64 k-points) to 53 s (24 atoms, 32 k-points) on 16 vCPUs (AMD EPYC), summing to 27 min.", "Our DFT code, r²SCAN DFPT permittivity and Born charges with their ground state (12 atoms, 81 k-points, 768-point k-mesh for the field's response in a reduced basis): 7.5 min on 16 vCPUs (AMD EPYC).", "phonopy, phonon spectrum and thermal properties from given force constants (12 atoms): 3 s on 4 vCPUs (AMD EPYC).", "phonopy, phonon density of states from given force constants (12 atoms): 2 s on 4 vCPUs (AMD EPYC).", "phonopy, phonon dispersion from given force constants (12 atoms): 2 s on 4 vCPUs (AMD EPYC).", "Together these used 9.3 vCPU-hours."]}}